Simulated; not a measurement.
{"formula": "Na3Er2BiTe6", "space_group": "C2/m", "property": "band gap", "method": {"name": "HSE06, without phonons or spin–orbit coupling, but for the values that name the coupling", "program": "Our DFT code (and our DFT code for the ground state's spin–orbit coupling)", "known_error": "In our tests on 56 compounds of Tl, Pb or Bi, HSE06 without spin–orbit coupling missed the measured gap by 0.5 eV on average, and was usually too wide."}, "notes": ["HSE06's band edges were sought on its k-mesh, at points where the ground state's bands lie at or near their edges, and where its own levels pointed to a narrower gap. So a place that symmetry doesn't fix is usually taken from those bands, and is only rough.", "Real 4f levels can lie within the gap, and absorb light below it.", "In our tests on 16 gaps under 4 eV, HSE06 with the coupling was 0.2 eV narrower than measured on average, and it can be 1 eV narrower in an ionic crystal.", "Coordinates of k are in the reciprocal axes of the conventional cell.", "The remaining notes are on the crystal's structure and ground state.", "Er is calculated as trivalent, with its 4f electrons held in the core, so their moment and levels are left out. Its PAW file is pslibrary's, regenerated with an added f projector that was set by agreement with VASP."], "structure": {"cell": {"a": 7.623, "b": 13.204, "c": 7.85, "beta": 108.88}, "sites": [["Na", "2a", 0, 0, 0], ["Na", "4g", 0, 0.3385, 0], ["Er", "4h", 0, 0.1675, 0.5], ["Bi", "2d", 0, 0.5, 0.5], ["Te", "4i", 0.2379, 0, 0.7334], ["Te", "8j", 0.2484, 0.3303, 0.7355]], "relaxed_in": "r²SCAN+rVV10", "starting_structure": "a calculated one from the Alexandria database"}, "values": {"band_gap_eV": 2.57, "gap_type": "indirect", "valence_top_at": "near k = (0.09, 0, −0.13)", "conduction_bottom_at": "zone-boundary point k = (0, 1, 0)", "least_direct_gap_eV": 2.74, "least_direct_gap_at": "zone-boundary point k = (0, 1, 0)", "band_gap_with_spin_orbit_eV": 1.83, "least_direct_gap_with_spin_orbit_eV": 1.84}, "ground_state": {"method": "r²SCAN+rVV10", "program": "Our DFT code, and our DFT code for spin–orbit coupling", "energy_above_hull_meV_per_atom": 5, "band_gap_eV": 2.22, "band_gap_with_spin_orbit_eV": 1.48, "magnetic_order_without_4f_moments": "none"}, "notes_on_the_results": {"notes": ["The gap with spin–orbit coupling is HSE06's, less the 0.74 eV that the coupling takes from the gap in r²SCAN+rVV10 on this structure. That is only an estimate. The least direct gap with it is estimated in the same way. HSE06 itself wasn't run with the coupling, which the build that ran it can't add with 4f electrons in the core.", "The remaining notes are on the crystal's structure and ground state.", "The earlier builds can't add it with PAW files that hold 4f electrons in the core. The two runs' gaps are 1.46 eV with the coupling and 2.21 eV without it, and the gap that is given adds that change to the ground state's own."]}, "run_times": {"this_property": ["Our DFT code, HSE06 single point with band energies (12 atoms, 3×3×3 k-mesh, bands at 8 k-points): 3.4 min on 16 vCPUs (Intel Xeon)."]}}